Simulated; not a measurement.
{"formula": "Li4RhH4", "space_group": "I4/m", "property": "optical response and colour of a metal", "method": {"name": "r²SCAN", "program": "dft", "known_error": "In our tests on 21 metals, its reflectance near 633 nm missed the measured one by 4 percentage points in the median, but by 19 to 28 in copper, TiN and AuAl₂, and in an earlier test by 38 in VN."}, "notes": ["The spectrum is that of independent particles, without local fields or spin–orbit coupling. The free electrons' damping isn't calculated, but taken as 0.1 eV. The transitions between bands are smeared by 0.1 eV, and their lifetimes, which would smooth peaks and dips, are left out.", "The lowest plasmon is taken as the first energy at which ε₁ rises through zero with an ε₂ under 2, or under 5 if that zero is sharp. The strongest peak of energy loss can lie far higher."], "structure": {"cell": {"a": 6.25, "c": 4.074}, "sites": [["Li", "8h", 0.2202, 0.3853, 0], ["Rh", "2a", 0, 0, 0], ["H", "8h", 0.0651, 0.7358, 0]], "relaxed_in": "r²SCAN", "starting_structure": "a measured one from the Crystallography Open Database"}, "values": {"unscreened_plasma_energy_of_free_electrons_eV": 4.03, "least_unscreened_plasma_energy_over_polarisations_eV": 3.47, "polarisation_of_plasmon_and_onset": "along c", "lowest_plasmon_eV": 2.85, "interband_onset_eV": null, "width_of_clear_window_above_plasmon_eV": 0.0, "reflectance_percent": {"450 nm": 19, "550 nm": 26, "633 nm": 28, "650 nm": 28}, "permittivity_at_633_nm": {"ε1": -0.54, "ε2": 0.77}, "interband_ε2": {"0.5 eV": 9.4, "0.75 eV": 9.3, "1 eV": 7.1, "1.25 eV": 3.7, "1.5 eV": 1.4, "2 eV": 0.57, "3 eV": 2.2, "5 eV": 2.6}, "plasmonic_quality_−ε1/ε2_at_633_nm": 0.7, "colour_CIELAB": {"L*": 58, "a*": -3, "b*": 11, "C*": 11}, "sunlight_absorbed_by_an_opaque_piece_percent": 50, "daylight_through_a_10_nm_film_percent": 82, "width_of_hyperbolic_range_eV": 0.7, "absorption_of_a_small_sphere_in_water_um2_per_um3": {"400 to 700 nm": 25, "700 to 1350 nm": 24}, "mean_interband_ε2_from_800_to_2500_nm": 6.2}, "ground_state": {"method": "r²SCAN", "program": "dft", "energy_above_hull_meV_per_atom": 0, "magnetic_order": "none"}, "notes_on_the_results": {"notes": ["A reflectance is a flat surface's at normal incidence, and the colour is that of its mirror reflection in daylight. They and ε are means over polarisations. The film is free-standing, and the sunlight is AM1.5G. The sphere is far smaller than the wavelength, and a value for a range is a mean over photon energy.", "The crystal is so anisotropic that the film is calculated from the whole tensor of ε, and not from its mean. The film's value is the daylight that passes through flat grains which are much wider than the wavelength, averaged over all their orientations, for unpolarised light that falls face on. A single crystal 10 nm thick would pass 73 to 93%, depending on its orientation. A film whose grains are far smaller than its thickness would pass 81%, by Bruggeman's effective medium. We haven't tested either model of the grains against a measured film, and grains of a size between them can give a value outside both.", "The free electrons' plasma energy is 4.03 eV (3.5 across c and 5.0 along c). The plasmon is given for light polarised along c, where the crystal conducts best. With the transitions between bands, the lowest plasmon lies at 2.85 eV, where that polarisation's ε₁ rises through zero and ε₂, with the free electrons' part, is 1.1. By axis, the lowest plasmons are: 1.75 eV across c and 2.85 eV along c.", "Up to 8 eV, the mean ε₂ of the transitions between bands has local peaks of 9.6 at 0.6 eV, 3.0 at 4.2 eV and 5.5 at 5.8 eV. For light polarised along c, the ε₂ of the transitions between bands is already over 1 at 0.3 eV, the lowest energy that is looked at, so no onset is given. It is over 1 at the plasmon, so no clear window, in which it would stay under 1, opens there.", "At 633 nm, by axis, ε is 1.4 + 0.45i across c and −4.5 + 1.4i along c. Depending on the polarisation, it reflects 2% across c and 79% along c, a contrast of 78 points by the unrounded values.", "Between 0.5 and 5 eV, a small sphere of it in water absorbs with its most prominent peak at 1.46 eV, where its cross-section for each volume is 69 μm² per μm³ and ε is −3.1 + 1.4i for the polarisation that absorbs most. The sphere's plasmon needs ε₁ near −3.5 and a small ε₂.", "From 1.83 eV to 2.53 eV the crystal is hyperbolic: ε₁ is negative for one polarisation and positive for another, and in both larger in size than ε₂. The loss matters least at 1.96 eV, where ε is 1.4 + 0.45i across c and −4.5 + 1.4i along c. Its lower end is set by the positive ε₁, and just beyond it ε is 0.51 + 0.52i across c. Its upper end is set by the negative ε₁, and just beyond it ε is −1.1 + 1.2i along c."]}, "run_times": {"this_property": ["r²SCAN single point with independent-particle optics (9 atoms, 768 k-points, 34 empty bands): 7.7 min on 4 vCPUs (AMD EPYC)."]}}